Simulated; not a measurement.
{"formula": "BaZrO3", "space_group": "I4/mcm", "property": "point defect", "of": {"defect": "Zr on Ba's site"}, "method": {"name": "HSE06 supercell at one k-point, with the atoms held where r²SCAN left them after a search in PBEsol, and corrected for its size", "program": "VASP 6.6.1, with our DFT code for the band gap and the permittivities, and pydefect 0.10.1 for the correction", "known_error": "This sort of defect wasn't checked systematically, but donors' levels deeper than 0.1 eV were 0.3 eV from measured ones on average, and anion vacancies' 0.5 eV."}, "notes": ["Charges from +2 to 0 were calculated, in a supercell of 60 atoms whose images lie 10.3 Å apart. There, at one mean-value k-point, away from Γ, VASP relaxed ten defect structures with PBEsol, and then, with r²SCAN, the best at each charge that the defect held. A relaxation stops, often at its first step in the second functional, once it is predicted to gain under 4 meV more in the first or 8 meV in the second, and that gain is counted. One that runs out of steps may have up to 50 meV left. The size correction (after Kumagai and Oba) uses a static permittivity of 53.", "Each charge's spin was chosen in PBEsol, at a k-point that splits degenerate levels, so a higher one may be the true one. Places off the site weren't searched at a charge of +2, and so small an ion may lie lower at one. Only the nearest neighbours are listed, so longer bonds may be left out.", "The remaining notes are on the crystal's structure and ground state.", "The gap in r²SCAN is typically 20 to 30% too narrow, by our tests."], "caution": "Some of these results are doubtful; see the notes after them.", "structure": {"cell": {"a": 5.946, "c": 8.412}, "sites": [["Ba", "4b", 0, 0.5, 0.25], ["Zr", "4c", 0, 0, 0], ["O", "4a", 0, 0, 0.25], ["O", "8h", 0.2429, 0.7429, 0]], "relaxed_in": "r²SCAN", "starting_structure": "a calculated one from the Materials Project"}, "values": {"host_band_gap_eV": 4.7, "stable_charges": [2, 1, 0], "further_charges_may_be_stable": true, "transition_levels": [{"charges": "+2/+1", "above_valence_band_eV": 3.99, "below_conduction_band_eV": 0.71}, {"charges": "+1/0", "above_valence_band_eV": null, "below_conduction_band_eV": null}]}, "ground_state": {"method": "r²SCAN", "program": "our DFT code", "energy_above_hull_meV_per_atom": 0, "magnetic_order": "none"}, "notes_on_the_results": {"notes": ["VASP then ran HSE06 on four of the defect's structures and on the perfect cell, with the atoms held. Those are the states that were stable in r²SCAN or might become so, and the hybrid hasn't tested any other charge. The valence-band top is the perfect cell's highest level, moved by r²SCAN's step from its k-point to the true top, and the gap of 4.7 eV is HSE06's by our DFT code.", "A carrier that is widely spread in r²SCAN isn't shown to be localised in the hybrid. In so small a cell its exchange with itself and the size correction then make its level too deep, so that isn't settled.", "As the Fermi level rises through the gap, the defect's charge goes from +2 to +1, then 0. (+2/+1) lies 3.99 eV above the valence-band top and 0.71 eV below the conduction-band bottom. (+1/0) isn't settled, and came out 4.54 eV above the valence-band top and 0.16 eV below the conduction-band bottom. No negative state was found to be stable in the gap.", "Counting from the valence-band top, the study from r²SCAN's energies, in the same gap, has (+2/+1) at 3.68 eV; (+1/0) not settled. That study's energy at a charge of +1 isn't plain r²SCAN's, whose self-interaction tends to spread a carrier. The trapped electron's energy is taken from its orbital, as calculated in the same structure without that carrier. Not all of that study's levels are settled.", "At a charge of +2, it has 6 O at 2.04 to 2.26 Å, where Ba had 12 O at 2.93 to 3.02 Å (of which 6 O are now 3.56 to 3.87 Å away), and lies 0.9 Å off the site. At a charge of +1, with one unpaired electron and 90% of the atoms' spin on one Zr, it has 6 O at 2.16 to 2.49 Å, where Ba had 12 O at 2.93 to 3.02 Å (of which 6 O are now 3.46 to 3.84 Å away), and lies 0.9 Å off the site. At a charge of 0, with two unpaired electrons and 77% of the atoms' spin on one Zr, it has 6 O at 2.25 to 2.57 Å, where Ba had 12 O at 2.93 to 3.02 Å (of which 6 O are now 3.51 to 3.87 Å away), and lies 1.0 Å off the site.", "With self-interaction taken out, the study in r²SCAN traps an electron 1.02 eV from the conduction-band bottom, at a charge of +1. Methods can differ by half an eV or more on such a carrier, even on one structure.", "Where Zr has a partly filled d or f shell, its levels are less sure, since its structures and spins are r²SCAN's, and a hybrid too can misplace such a shell. No run was made at a negative charge, since the search stops where PBEsol shows no level of the defect's own for more electrons, so such a state isn't ruled out.", "HSE06 often makes so wide a gap too narrow, by a few tenths of an eV or, in the widest, by over 2 eV, so levels may lie further from one edge or both than is given, and one just inside the true gap may be missed."]}, "run_times": {"this_property": ["Our DFT code, r²SCAN single point, 2 runs (10 atoms): 7 s (75 k-points) and 11 s (245 k-points) on 4 vCPUs (AMD EPYC).", "Our DFT code, HSE06 single point (10 atoms, 75 k-points): 12 s on 16 vCPUs (AMD EPYC).", "Our DFT code, r²SCAN single point with band energies (10 atoms, 5×5×5 k-mesh, bands at 4 k-points): 5 s on 4 vCPUs (AMD EPYC).", "Our DFT code, r²SCAN DFPT Γ-point phonons, permittivity and Born charges with their ground state (10 atoms, 75 k-points, further k-points of its own for the field's response): 11 s on 16 vCPUs (AMD EPYC).", "pydefect, finite-size charge corrections, 13 runs: 2 to 4 s each on 4 vCPUs, summing to 37 s.", "Its runs, timed or not, include those on the perfect crystal, and the semilocal search for the defect's structures."]}}